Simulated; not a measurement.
{"formula": "Ge2TeS2", "space_group": "Cc", "property": "phonon spectrum", "method": {"name": "harmonic phonons by finite displacements in r²SCAN+rVV10", "program": "The DFT code for the forces and phonopy 4.13 for the interpolation, with our own scripts for the force constants and sums", "known_error": "In our tests of r²SCAN on insulators without moments, the highest optical frequency at Γ, without any longitudinal shift, was typically 1.3% from the measured one (91 crystals) and the entropy at 298 K 1.2% (62), with nine in ten within about 6 and 4%, but one soft polar mode was 30% too low."}, "notes": ["The force constants are from frozen waves at 6 distinct wavevectors, on a superlattice that is at least 13 Å across.", "The LO–TO splitting is from Born charges and ε∞ found by perturbation theory with r²SCAN.", "The optical frequencies at Γ are without the shift of the longitudinal modes.", "The sums over the modes are given whether or not the crystal survives to each temperature, and leave out anharmonicity and thermal expansion.", "An instability between the calculated wavevectors could be missed, as could a weak one to a uniform strain.", "The Debye temperature is that of a Debye spectrum with the same mean frequency, and can lie far from the usual one, which rests on the sound waves.", "Wavevectors q are in the reciprocal axes of the conventional cell. After ≡ comes the shortest equivalent one.", "The values leave out spin–orbit coupling.", "The remaining notes are on the crystal's structure and ground state.", "The gap in r²SCAN+rVV10 is typically 20 to 30% too narrow, by our tests."], "caution": "Some of these results are doubtful; see the notes after them.", "values": {"has_imaginary_modes": false, "highest_frequency_cm-1": 417, "optical_frequencies_at_gamma_cm-1": [39, 46, 58, 71, 79, 82, 89, 90, 110, 117, 121, 145, 146, 187, 191, 215, 223, 227, 250, 276, 277, 301, 303, 339, 355, 404, 410], "highest_longitudinal_frequency_at_gamma_cm-1": 417, "frequencies_at_zone_boundary_cm-1": {"q = (1, 0, 0) ≡ (0, 1, 0)": [14, 19, 41, 48, 48, 55, 58, 66, 75, 91, 105, 108, 127, 133, 144, 145, 186, 192, 214, 220, 235, 244, 276, 295, 313, 319, 344, 354, 402, 410], "q = (1/2, 1/2, 1/2)": [14, 24, 36, 51, 55, 56, 65, 70, 82, 88, 90, 103, 116, 133, 145, 147, 186, 192, 214, 225, 237, 247, 276, 285, 302, 315, 342, 357, 406, 406], "q = (1/2, 1/2, 0)": [16, 24, 36, 42, 50, 58, 64, 70, 85, 89, 95, 110, 115, 131, 144, 149, 188, 197, 222, 223, 230, 250, 276, 294, 302, 313, 345, 347, 403, 415], "q = (1, 0, 1/2)": [26, 26, 46, 46, 62, 62, 70, 70, 81, 81, 95, 95, 128, 128, 148, 148, 191, 191, 225, 225, 238, 238, 283, 283, 313, 313, 347, 347, 407, 407], "q = (0, 0, 1/2)": [30, 30, 46, 46, 53, 53, 63, 63, 82, 82, 103, 103, 119, 119, 145, 145, 192, 192, 222, 222, 246, 246, 281, 281, 304, 304, 346, 346, 408, 408]}, "dispersion_cm-1": {"(ζ, 0, 0)": {"ζ = 0": [0, 0, 0, 40, 46, 58, 71, 79, 81, 90, 91, 110, 118, 121, 145, 146, 187, 196, 223, 224, 229, 250, 277, 296, 301, 303, 339, 355, 404, 416], "ζ = 1/2*": [17, 29, 30, 44, 56, 58, 60, 71, 77, 94, 97, 107, 119, 131, 145, 145, 189, 196, 222, 224, 232, 250, 281, 290, 304, 309, 344, 347, 403, 415], "ζ = 1": [14, 19, 41, 48, 48, 55, 58, 66, 75, 91, 105, 108, 127, 133, 144, 145, 186, 192, 214, 220, 235, 244, 276, 295, 313, 319, 344, 354, 402, 410]}, "(0, ζ, 0)": {"ζ = 0": [0, 0, 0, 39, 46, 58, 72, 79, 82, 89, 90, 110, 117, 124, 145, 148, 187, 191, 215, 224, 227, 251, 276, 301, 302, 314, 345, 355, 404, 410], "ζ = 1/2*": [10, 18, 26, 33, 53, 62, 67, 68, 78, 93, 96, 112, 118, 130, 145, 146, 186, 192, 215, 223, 230, 247, 277, 297, 308, 316, 344, 355, 403, 410], "ζ = 1": [14, 19, 41, 48, 48, 55, 58, 66, 75, 91, 105, 108, 127, 133, 144, 145, 186, 192, 214, 220, 235, 244, 276, 295, 313, 319, 344, 354, 402, 410]}, "(0, 0, ζ)": {"ζ = 0": [0, 0, 0, 40, 46, 58, 71, 79, 81, 90, 90, 110, 118, 121, 146, 146, 187, 191, 223, 224, 230, 250, 277, 282, 303, 307, 339, 355, 404, 414], "ζ = 1/4*": [14, 21, 30, 43, 46, 54, 63, 75, 79, 89, 95, 109, 118, 120, 145, 147, 188, 194, 220, 222, 236, 252, 278, 282, 303, 305, 341, 352, 405, 412], "ζ = 1/2": [30, 30, 46, 46, 53, 53, 63, 63, 82, 82, 103, 103, 119, 119, 145, 145, 192, 192, 222, 222, 246, 246, 281, 281, 304, 304, 346, 346, 408, 408]}}, "density_of_states": {"bin_width_cm-1": 25, "percent_of_modes": [4, 10, 12, 11, 6, 10, 0, 7, 6, 7, 0, 7, 7, 4, 2, 0, 7]}, "mean_frequency_cm-1": 176, "mean_frequency_by_element_cm-1": {"Ge": 165, "Te": 91, "S": 229}, "debye_temperature_of_the_mean_frequency_K": 337, "widest_gap_cm-1": 45, "branch_groups": [{"branches": 14, "range_cm-1": [0, 134], "kinetic_energy_percent": {"Ge": 42, "Te": 33, "S": 25}}, {"branches": 2, "range_cm-1": [144, 149], "kinetic_energy_percent": {"Ge": 39, "S": 37, "Te": 24}}, {"branches": 2, "range_cm-1": [186, 201], "kinetic_energy_percent": {"Ge": 57, "Te": 27, "S": 16}}, {"branches": 4, "range_cm-1": [214, 252], "kinetic_energy_percent": {"Ge": 48, "S": 44}}, {"branches": 4, "range_cm-1": [275, 319], "kinetic_energy_percent": {"S": 70, "Ge": 29}}, {"branches": 2, "range_cm-1": [339, 357], "kinetic_energy_percent": {"S": 70, "Ge": 30}}, {"branches": 2, "range_cm-1": [402, 417], "kinetic_energy_percent": {"S": 72, "Ge": 27}}], "zero_point_energy_meV_per_atom": 32.7, "vibrational_free_energy_meV_per_atom": {"50 K": 31, "100 K": 25, "200 K": 2, "298 K": -32, "600 K": -178, "1000 K": -431}, "vibrational_entropy_J_per_K_mol_atoms": {"50 K": 7.4, "100 K": 15.8, "200 K": 28.6, "298 K": 37.4, "600 K": 54.1, "1000 K": 66.7}, "isochoric_heat_capacity_J_per_K_mol_atoms": {"50 K": 9.1, "100 K": 15.4, "200 K": 21.1, "298 K": 23.0, "600 K": 24.4, "1000 K": 24.8}, "isochoric_specific_heat_at_298_K_J_per_g_K": 0.341, "mean_on_site_force_constant_N_per_m": {"Ge": 166, "Te": 93, "S": 126}, "rms_displacement_along_one_axis_at_298_K_Å": null, "rms_displacement_along_one_axis_at_0_K_Å": null, "rms_displacement_by_axis_at_298_K_Å": null}, "structure": {"cell": {"a": 9.668, "b": 14.206, "c": 6.706, "beta": 135.03}, "sites": [["Ge", "4a", 0, 0.0596, 0], ["Ge", "4a", 0.229, 0.2313, 0.1463], ["Te", "4a", 0.3291, 0.4151, -0.0218], ["S", "4a", 0.3203, 0.0742, 0.2941], ["S", "4a", 0.4578, 0.2965, 0.6099]], "relaxed_in": "r²SCAN+rVV10", "starting_structure": "a calculated one from the Alexandria database"}, "ground_state": {"method": "r²SCAN+rVV10", "program": "dft", "energy_above_hull_meV_per_atom": 159, "magnetic_order": "none"}, "notes_on_the_results": {"notes": ["No mode is imaginary at the wavevectors that were calculated. Between them the interpolation dips to 9i cm⁻¹ in a few modes, which is probably its own error. Calculated directly at q = (1/4, 0, −1/4), where it gave 8i, the lowest mode is 10 cm⁻¹.", "The zone's boundary is listed only where a wave doubles the cell. The softest mode there has 41% of its kinetic energy on Ge, 39% on Te and 20% on S. Ge moves furthest.", "The displacements are unsettled and may be far off, and the sums at 50 to 200 K are less sure than the rest, since they rest on the longest waves, which the interpolation makes too soft.", "The dispersion's lines are in the reciprocal axes of the conventional cell, and run from Γ up to the wave that doubles the primitive cell. A point with * is interpolated, which is least sure for the lowest branches, and can make a real mode imaginary. At ζ = 0 the longitudinal modes have their shift for that direction. Here the interpolation may well make the lowest modes too soft."]}, "run_times": {"this_property": ["r²SCAN+rVV10 single point (10 atoms, 96 k-points): 26 s on 4 vCPUs (AMD EPYC).", "r²SCAN+rVV10 single point, 153 runs: from 9 s (10 atoms, 96 k-points) to 3.6 min (80 atoms, 12 k-points) on 16 vCPUs, summing to 82 min.", "r²SCAN DFPT permittivity and Born charges with their ground state (10 atoms, 48 k-points, further k-points of its own for the field's response): 26 s on 16 vCPUs (AMD EPYC).", "phonopy, phonon spectrum and thermal properties from given force constants (10 atoms): 3 s on 4 vCPUs (AMD EPYC).", "phonopy, phonon density of states from given force constants (10 atoms): 2 s on 4 vCPUs (AMD EPYC).", "phonopy, phonon dispersion from given force constants (10 atoms): 1 s on 4 vCPUs (AMD EPYC).", "Together these used 22 vCPU-hours."]}}